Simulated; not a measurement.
{"formula": "CaSn2P2", "space_group": "P6_3/mmc", "property": "lattice thermal conductivity", "of": {"temperature_K": 300}, "method": {"name": "harmonic phonons by finite displacements in r²SCAN+rVV10", "program": "Our DFT code for the forces and phonopy 4.13 for the interpolation, with our own scripts for the force constants and sums", "known_error": "In our tests of r²SCAN, 11 of 136 crystals with a measured structure had an imaginary mode, and in 7 crystals whose lowest mode was at 20i to 73i cm⁻¹, VASP's lay within 9 cm⁻¹ of it."}, "notes": ["The values leave out spin–orbit coupling."], "caution": "The crystal's structure or ground state is in some doubt; see the notes after the results.", "structure": {"cell": {"a": 3.918, "c": 21.569}, "sites": [["Ca", "2a", 0, 0, 0], ["Sn", "4f", "1/3", "2/3", 0.1502], ["P", "4f", "1/3", "2/3", 0.5846]], "relaxed_in": "r²SCAN+rVV10", "starting_structure": "a calculated one, made by putting other elements into a structure from the Materials Project or the Crystallography Open Database and relaxing it with the learned potential PET-OMat"}, "values": {"conductivity_W_per_m_K": null}, "ground_state": {"method": "r²SCAN+rVV10", "program": "our DFT code", "energy_above_hull_meV_per_atom": 58, "magnetic_order": "none"}, "notes_on_the_results": {"notes": ["No conductivity was calculated, since the Boltzmann equation needs every phonon to be real.", "There are imaginary modes at 2 of the 4 wavevectors that were calculated. The lowest calculated mode is 13i cm⁻¹ at Γ. It has 70% of its kinetic energy on Sn, 18% on P and 12% on Ca, and moves the atoms mostly perpendicular to c. So the crystal would probably distort at 0 K, unless zero-point motion prevents it. Heat can make such a structure stable, which harmonic phonons can't show.", "The remaining notes are on the crystal's structure and ground state.", "The crystal lies 58 meV per atom above another structure of this formula, one from Alexandria in space group R-3m.", "At its size, the gap in r²SCAN+rVV10 is typically 20 to 40% too narrow, by our tests, and can be under half the real one."]}, "run_times": {"this_property": ["Our DFT code, r²SCAN+rVV10 single point (10 atoms, 216 k-points): 20 s on 4 vCPUs (AMD EPYC).", "Our DFT code, r²SCAN+rVV10 single point, 20 runs: from 14 s (10 atoms, 216 k-points) to 36 s (20 atoms, 108 k-points) on 16 vCPUs (AMD EPYC), summing to 8.8 min.", "Our DFT code, r²SCAN DFPT permittivity and Born charges with their ground state (10 atoms, 128 k-points, 200-point k-mesh for the field's response in a reduced basis, 1,296-point k-mesh for the sum of the electric susceptibility): 37 s on one H100 GPU.", "phonopy, phonon spectrum and thermal properties from given force constants (10 atoms): 2 s on 4 vCPUs (AMD EPYC).", "phonopy, phonon density of states from given force constants (10 atoms): 2 s on 4 vCPUs (AMD EPYC).", "Together these used 2.4 vCPU-hours and 37 s of an H100."]}}